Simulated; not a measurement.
{"formula": "LaCoPdGe2", "space_group": "I-4m2", "property": "electric field gradients and quadrupole couplings", "method": {"name": "r²SCAN", "program": "our DFT code", "known_error": "In our tests on 74 crystals, none a known magnet or with a U, 83 quadrupole couplings lay typically 10% from the measured ones, but small ones can be far off, and in four salts with nearly degenerate d orbitals Fe's Mössbauer splittings were mostly 1.6 to 3 times too large."}, "notes": ["The gradients are for atoms at rest. Vzz is the tensor's principal value of largest size. A coupling is the size of eQVzz/h, for the isotope's tabulated quadrupole moment Q (Stone, IAEA, INDC(NDS)-0833, 2021).", "The gradient at Pd is what is left of large parts that cancel. In our repeats of gradients over 0.3 × 10²¹ V/m² that passed our other checks, our DFT code's and VASP's sizes differed by over a quarter at 3 of 36 sites of Pd and 12 of 55 of Pt.", "The gradients are those of the magnetic state, whose order, uneven filling of the orbitals or slight distortion can give a site a gradient or an asymmetry that the structure's symmetry forbids. Where it makes a site's atoms differ, the largest is given. An NQR line leaves out the hyperfine field of that order, which would split it.", "The remaining notes are on the crystal's structure and ground state.", "r²SCAN can give a metal moments that are too large, or that the real one lacks, and can choose the wrong order."], "caution": "Some of these results are doubtful; see the notes after them.", "structure": {"cell": {"a": 4.263, "c": 10.25}, "sites": [["La", "2a", 0, 0, 0], ["Co", "2c", 0, 0.5, 0.25], ["Pd", "2d", 0, 0.5, 0.75], ["Ge", "4e", 0, 0, 0.3722]], "relaxed_in": "r²SCAN", "starting_structure": "a calculated one from the Alexandria database"}, "values": {"sites": {"La": {"Vzz_1e21_V_per_m2": -1.66, "asymmetry": 0.09, "isotope": "139La", "quadrupole_coupling_size_MHz": 8.29, "highest_NQR_line_MHz": 1.77}, "Co": {"Vzz_1e21_V_per_m2": -1.03, "asymmetry": 0.04, "Vzz_axis": "along c", "isotope": "59Co", "quadrupole_coupling_size_MHz": 10.4, "highest_NQR_line_MHz": 2.24}, "Pd": {"Vzz_1e21_V_per_m2": 0.39, "asymmetry": 0.02, "isotope": "105Pd", "quadrupole_coupling_size_MHz": 6.25, "highest_NQR_line_MHz": 1.87}, "Ge": {"Vzz_1e21_V_per_m2": 8.12, "asymmetry": 0.09, "isotope": "73Ge", "quadrupole_coupling_size_MHz": 38.5, "highest_NQR_line_MHz": 6.41}}}, "ground_state": {"method": "r²SCAN", "program": "our DFT code", "energy_above_hull_meV_per_atom": 0, "magnetic_order": "antiferromagnetic"}, "notes_on_the_results": {"notes": ["By Löwdin's projections, Co's d orbitals hold 7.76 electrons, and dxy + dx²−y² − (dxz + dyz)/2 − dz² is −0.03, with z along the axis of Vzz. These counts move charge from anions to cations, so they compare only between sites with like neighbours, and to about 0.03 electron. A positive imbalance makes Vzz more positive, but uneven p orbitals, which aren't counted, often outweigh it.", "At La, Pd and Ge, a coarser mesh of k-points may change the gradient by up to a quarter, or by 0.04 × 10²¹ V/m² where it is small."]}, "run_times": {"this_property": ["Our DFT code, r²SCAN single point with electric field gradients, 2 runs (10 atoms, spin-polarised): 2.0 min (1,024 k-points) and 3.6 min (2,160 k-points) on 16 vCPUs (AMD EPYC).", "Our DFT code, r²SCAN single point (10 atoms, 512 k-points, spin-polarised): 85 s on 16 vCPUs (AMD EPYC).", "Together these used 1.9 vCPU-hours."]}}